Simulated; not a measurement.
{"formula": "CdSe", "space_group": "F-43m", "property": "dielectric response", "method": {"name": "r²SCAN perturbation theory for the field, and r²SCAN+rVV10 finite displacements for the vibrations, at 0 K", "program": "dft", "known_error": "In our tests against measurements, in r²SCAN, electronic permittivities of main-group and closed-shell compounds were typically 4% too high (65 crystals), and static ones under 20 were 4% off (85, mostly measured at room temperature)."}, "notes": ["In our tests on crystals that have gaps under 1.5 eV and no Pb or Bi, the electronic permittivity was up to 40% off.", "The indices and the reflectance, at normal incidence, hold well below the gap and above the vibrations, and the polarisability is by Clausius and Mossotti's relation.", "The listed frequencies are harmonic, at Γ and transverse, with each degenerate set given once. Stability away from Γ wasn't calculated.", "The static permittivity is for a cell that keeps its shape, so it leaves out any part from a piezoelectric strain."], "caution": "The crystal's structure or ground state is in some doubt; see the notes after the results.", "values": {"static_permittivity": 9.87, "electronic_permittivity": 6.53, "ionic_permittivity": 3.34, "refractive_index": 2.56, "principal_refractive_indices": [2.556, 2.556, 2.556], "birefringence": 0.0, "reflectance_below_the_gap": 0.191, "electronic_polarisability_Å3_per_formula_unit": 8.79, "static_permittivity_tensor": [[9.87, 0, 0], [0, 9.87, 0], [0, 0, 9.87]], "electronic_permittivity_tensor": [[6.53, 0, 0], [0, 6.53, 0], [0, 0, 6.53]], "born_charges_e": [{"site": "Cd", "mean": 2.24}, {"site": "Se", "mean": -2.24}], "infrared_active_frequencies_cm-1": [168], "permittivity_that_each_adds": [3.34], "other_optical_frequencies_cm-1": [], "highest_polar_longitudinal_frequency_cm-1": 206}, "measured": ["Measured on CdSe (P63mc): electronic permittivity 5.8 (from reflectivity near 600 cm-1, infrared reflection).", "Measured on CdSe (P63mc): electronic permittivity 6.2.", "Measured on CdSe (P63mc): electronic permittivity 6.1.", "Measured on CdSe (hexagonal, 6mm, P63mc): refractive index 2.54 (at 1150 nm, uniaxial).", "Measured on CdSe (P63mc): refractive index 2.5 (single crystal, at 10000 nm).", "Measured on CdSe (P63mc): refractive index 2.5 (300 K).", "Measured on CdSe (P63mc): size of the birefringence 0.0195 (single crystal, at 2600 nm).", "Measured on CdSe (P63mc): size of the birefringence 0.019 (single crystal, positive uniaxial).", "Measured on CdSe (wurtzite, P63mc): static permittivity 10.6 (300 K).", "Measured on CdSe (P63mc): static permittivity 10 (300 K).", "Measured on CdSe (P63mc): static permittivity 10.2 (300 K, for longitudinal acoustic mode).", "Measured: zone-centre LO phonon 209 cm⁻¹ (zincblende, 300 K).", "Measured: zone-centre TO phonon 169 cm⁻¹ (zincblende, 300 K)."], "structure": {"cell": {"a": 6.102}, "sites": [["Cd", "4a", 0, 0, 0], ["Se", "4c", 0.25, 0.25, 0.25]], "relaxed_in": "r²SCAN+rVV10", "starting_structure": "a calculated one from the Materials Project"}, "ground_state": {"method": "r²SCAN+rVV10", "program": "dft", "energy_above_hull_meV_per_atom": 0, "magnetic_order": "none"}, "notes_on_the_results": {"notes": ["The ions' part of the static permittivity comes from the vibration at 168 cm⁻¹, whose kinetic energy is 59% Se and 41% Cd.", "The remaining notes are on the crystal's structure and ground state.", "At its size, the gap in r²SCAN+rVV10 is typically 20 to 40% too narrow, by our tests, and can be under half the real one."]}, "run_times": {"this_property": ["r²SCAN+rVV10 finite-difference Γ-point phonons with their ground state (2 atoms, 7×7×7 k-mesh): 15 s on 4 vCPUs (Intel Xeon 6975P-C).", "r²SCAN DFPT permittivity and Born charges with their ground state (2 atoms, 7×7×7 k-mesh, 10×10×10 k-mesh for the field's response in a reduced basis): 47 s on 4 vCPUs (AMD EPYC).", "Together these used 4.1 vCPU-minutes."]}}